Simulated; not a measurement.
{"formula": "TlAgInBr5", "space_group": "C2/c", "property": "relaxed structure and formation energy", "method": {"name": "r²SCAN+rVV10", "program": "our DFT code"}, "notes": ["A learned potential took the relaxation's first steps, and DFT finished it. No distortion of lower symmetry was looked for, except any that an order of spins or orbitals brings, so the crystal may be unstable against one.", "The values with spin–orbit coupling rest on a further run, with no atom moved. All the others leave it out. In our tests on six compounds, our DFT code and VASP differed by 0.01 eV per atom on average in the coupling's effect on the formation energy.", "The hull is built from a list of measured and predicted phases of these elements, in the same method. Most of those were relaxed by a learned potential and then loosely by DFT, which in a few left the potential's cell as it was.", "In our tests the cohesive energies of 22 transition metals missed by 0.4 eV per atom on average, and a compound carries its elements' errors in proportion.", "Without spin–orbit coupling, which lowers free atoms of Tl, Pb, Bi and Po, the cohesive energy is too high.", "A label such as Br1 counts that element's sites, in the structure's order.", "The formation energy is relative to hcp Tl, fcc Ag, fcc In and solid Br₂.", "Our list of phases has no other structure of this formula, so none was compared.", "r²SCAN+rVV10 puts Cu's and Ag's filled d levels too high, so such a compound's gap is typically 1 to 2 eV too narrow, and can close."], "structure": {"cell": {"a": 9.637, "b": 12.671, "c": 9.349, "beta": 110.89}, "sites": [["Tl", "4e", 0, 0.3301, 0.25], ["Ag", "4a", 0, 0, 0], ["In", "4e", 0, 0.665, 0.25], ["Br", "4e", 0, 0.0845, 0.25], ["Br", "8f", 0.1332, 0.2182, 0.6211], ["Br", "8f", 0.1787, 0.4417, 0.9653]], "relaxed_in": "r²SCAN+rVV10", "before_relaxation": {"source": "a calculated one from the Alexandria database", "space_group": "C2/c", "cell": {"a": 10.053, "b": 13.19, "c": 9.515, "beta": 110.77}, "sites": [["Tl", "4e", 0, 0.3207, 0.25], ["Ag", "4a", 0, 0, 0], ["In", "4e", 0, 0.6632, 0.25], ["Br", "4e", 0, 0.0794, 0.25], ["Br", "8f", 0.1271, 0.2223, 0.6197], ["Br", "8f", 0.1745, 0.445, 0.9544]]}}, "values": {"formation_energy_eV_per_atom": -0.809, "energy_above_hull_meV_per_atom": 51, "cohesive_energy_eV_per_atom": 2.76, "band_gap_eV": 2.16, "gap_is_direct": false, "least_direct_gap_eV": 2.25, "density_g_per_cm3": 5.15, "volume_Å3_per_atom": 33.33, "magnetic_order": "none", "formation_energy_with_spin_orbit_eV_per_atom": -0.783, "band_gap_with_spin_orbit_eV": 2.16, "least_direct_gap_with_spin_orbit_eV": 2.23, "dimensions_of_bonding": 3, "is_polar": false, "nearest_neighbours_Å": {"In–Br": 2.52, "Ag–Br": 2.57, "Tl–Br": 3.11}, "neighbours": {"Tl": "7 Br at 3.11 to 3.59 Å [2 more Br at 3.91 Å]", "Ag": "6 Br (2 at 2.57 and 4 at 3.09 Å, the nearest two 180° apart) [AgBr₆ octahedron, uneven bonds, angles 80 to 100°]", "In": "4 Br (2 at 2.52 and 2 at 2.53 Å) [InBr₄ tetrahedron, angles 105 to 115°]", "Br1": "2 Ag at 2.57 Å (131° apart) and 1 Tl at 3.11 Å", "Br2": "1 In at 2.53 Å, 1 Ag at 3.09 Å and 2 Tl at 3.36 and 3.54 Å", "Br3": "1 In at 2.52 Å, 1 Ag at 3.09 Å (In–Br–Ag 126°) and 1 Tl at 3.59 Å"}, "lowest_mixture_of_other_formulas": [{"formula": "Tl3InBr6", "space_group": "P4_2/m", "share_of_atoms": 0.417, "formation_energy_eV_per_atom": -0.996, "structure_is_by_analogy": true}, {"formula": "InBr3", "space_group": "C2/m", "share_of_atoms": 0.333, "formation_energy_eV_per_atom": -1.007, "structure_is_from": "the Materials Project"}, {"formula": "AgBr", "space_group": "Fm-3m", "share_of_atoms": 0.25, "formation_energy_eV_per_atom": -0.436, "structure_is_from": "the Materials Project"}], "energy_above_that_mixture_meV_per_atom": 51}, "notes_on_the_results": {"notes": ["Through its 7 Br, Tl shares edges with 2 Tl, 4 Ag and 1 In, and corners with 4 In. Through its 6 Br, Ag shares edges with 4 Tl, and corners with 2 Ag (Ag–Br–Ag 131°) and 4 In. Through its 4 Br, In shares an edge with 1 Tl, and corners with 4 Tl and 4 Ag.", "No moments survive from a start with parallel spins.", "The band gap is indirect, from the zone-boundary point k = (0, 1, 0) to Γ. The least direct gap lies at a point near k = (0.25, 0, −0.06). Here k is in the reciprocal axes of the conventional cell."], "on_the_method": {"known_error": "On compounds with a large volume per atom in our tests, it missed measured formation enthalpies by 0.06 eV per atom and volumes by 1.7% on average. Its competing phases and elements may have used any of our builds. Put on one zero, their energies agreed within 0.13 meV per atom in nine of ten, but about one magnetic run in fifty ended in another state."}}, "run_times": {"relaxation_and_ground_state": ["The learned potential PET-MAD, first guess at the structure, which DFT may not use (16 atoms): 9 s on 4 vCPUs (Intel Xeon).", "Our DFT code, r²SCAN+rVV10 single point (16 atoms, 3×3×3 k-mesh, spin-polarised): 10 s on 16 vCPUs (Intel Xeon).", "Our DFT code, r²SCAN+rVV10 single point (16 atoms, 16 k-points): 13 s on 4 vCPUs (Intel Xeon).", "Our DFT code, r²SCAN+rVV10 relaxation, 2 runs (16 atoms): 10 s (3×3×3 k-mesh, 7 steps) and 18 s (84 k-points, 2 steps) on 16 vCPUs.", "Our DFT code, r²SCAN+rVV10 single point with band energies, 4 runs (16 atoms, 3×3×3 k-mesh): from 8 s (bands at 10 k-points) to 14 s (bands at 52 k-points) on 16 vCPUs (Intel Xeon), summing to 42 s.", "Our DFT code, r²SCAN+rVV10+SOC single point with band energies (16 atoms, 16 k-points, bands at 12 k-points): 28 s on 16 vCPUs (Intel Xeon).", "Together these used 30 vCPU-minutes."]}}